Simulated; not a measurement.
{"reaction": "ReO3(NEt2) → ReO3 + NEt2", "what": "Loss of NEt2 from (diethylamido)trioxorhenium as a radical, in the gas", "ligands": {"NEt2": "diethylamido"}, "about": "Each species is calculated as one uncharged molecule in vacuum, in its lowest form found, whatever its form in a real solid, liquid or vapour. Molecules are chosen to fill series, and some have never been made.", "series": ["Loss of X from ReO3X as a radical, in the gas"], "method": {"program": "The DFT code, in Gaussian basis sets, with all electrons and scalar relativity (X2C).", "structures": "Shapes, conformers and spins were searched with the learned potential OrbMol-v2. The lowest few of each spin were then relaxed in PBE0-D3(BJ), which also gave the harmonic vibrations. That used x2c-TZVPPall on C and H, and the energies' basis on other atoms.", "energies": "Single points on those structures, each with a search for lower electronic states, in x2c-TZVPPall (quadruple zeta from K on) with added diffuse functions, and with no counterpoise correction. Open shells are unrestricted, and so is a singlet where that lowers it. Each species has the spin that is lowest in ωB97M-V, which is the main method. ωB97M(2) is a double hybrid. Its second-order term can fail badly for a partly filled d shell, above all in the first row.", "CCSD(T)": "On restricted Hartree–Fock orbitals, in x2c-TZVPPall, plus MP2's change on going to x2c-QZVPPall with added diffuse functions. Hf to Hg instead have cc-pwCVTZ-PP and cc-pwCVQZ-PP, with core potentials. The valence is correlated, with any shells just under it, and the rest is frozen. It isn't extrapolated to a complete basis.", "thermal_terms": "An ideal gas at 1 bar, of rigid rotors with PBE0-D3(BJ)'s unscaled harmonic vibrations. The entropy of modes under about 100 cm⁻¹ is damped by Grimme's formula. Only one conformer counts, so entropies and free energies of floppy molecules are rough. All the methods share these terms, and the spin–orbit shift.", "charges_and_bond_orders": "Intrinsic charges and spin populations come from the DFT code's own form of intrinsic atomic orbitals, and bond orders are Wiberg–Mayer indices in similar orbitals.", "spin_orbit_coupling": "Its shift is that of self-consistent two-component PBE0, in a triple-zeta basis with spin–orbit core potentials on heavy atoms. A light degenerate radical has its first-order lowering instead, and a free F, Cl or Br atom has its hydride's shift plus that lowering (an atom's from the DFT code's built-in PBE atom)."}, "check_against_measurements": "This reaction counts as unchecked, as the check had too few cases like it. On 30 measured transition metals' bond enthalpies (nearly all to F, Cl or methyl, and none of them to Zr or Hf), ωB97M-V is off by a mean of 18 kJ/mol (4.8%), and passes the marks that were set beforehand.", "check_of_the_search": "Of 139 random reactions that were searched again, with 2.5 times the effort and other random starts, 0 of 263 species and 2 of 32 saddles came out over 4 kJ/mol lower. The largest fall in a barrier was 41 kJ/mol (13%). The reaction enthalpies moved by a mean of 0.1 kJ/mol (0.04%). That leaves out 1 whose repeat hadn't ended.", "products_less_reactants": {"enthalpy_at_298_K_kJ_per_mol": {"ωB97M-V": 341.1, "PBE0-D3(BJ)": 349.9, "r²SCAN-D4": 349.6, "ωB97M(2)": 362.4, "CCSD(T)": 356.5}, "agreement": "The 5 values agree on its sign. They span 21 kJ/mol, or 6% of ωB97M-V's.", "its_parts_kJ_per_mol": {"ωB97M-V electronic energy": 356.3, "spin–orbit shift": -1.4, "PBE0-D3(BJ) zero-point energy": -15.8, "heating to 298 K": 2.0}, "PBE0-D3(BJ)_entropy_at_298_K_J_per_mol_K": 190, "ωB97M-V_Gibbs_energy_at_1_bar_kJ_per_mol": {"298 K": 284, "500 K": 245, "700 K": 206}, "D3(BJ)_dispersion's_part_of_PBE0's_value_kJ_per_mol": 20.6}, "the_broken_bond_in_PBE0-D3(BJ)": {"ligand": "NEt2", "distances_Å": {"Re–N": 1.889}, "bond_order": 0.94, "relaxed_force_constant_N_per_m": 470, "ligand's_intrinsic_charge_e": -0.13, "ligand's_Bader_charge_e": -0.26, "electronic_energy_to_part_the_unrelaxed_fragments_kJ_per_mol": 393, "their_relaxation_afterwards_kJ_per_mol": {"the rest": -9, "the ligand": -19}}, "ceilings_on_the_rate": {"method": "A rough ceiling, as no path was searched: the equilibrium constant, times the rate at which the two products would rejoin if every collision of hard spheres 5 Å across did so, and at most kT/h. A barrier to rejoining, a change of spin or the need to line up makes the real rate lower, perhaps by powers of ten. It's the forward rate alone, in the high-pressure limit, so a small molecule at a reactor's pressure can be far slower, and a surface far faster. The rates aren't checked against measurements, and an error of 10 kJ/mol changes one 8-fold at 300 °C. The methods share their entropies, whose error can be tenfold too, and isn't in the spread.", "200 °C": {"log10_of_the_rate_per_s": {"ωB97M-V": -17.9, "PBE0-D3(BJ)": -18.9, "r²SCAN-D4": -18.8, "ωB97M(2)": -20.2, "CCSD(T)": -19.6}, "spread_across_methods_in_powers_of_ten": 2.4, "in_ωB97M-V": {"set_by": "the products' parting", "ΔH_kJ_per_mol": 340, "log10_of_the_prefactor_of_exp(−ΔH/RT)_per_s": 19.6}}, "300 °C": {"log10_of_the_rate_per_s": {"ωB97M-V": -11.3, "PBE0-D3(BJ)": -12.1, "r²SCAN-D4": -12.1, "ωB97M(2)": -13.3, "CCSD(T)": -12.7}, "spread_across_methods_in_powers_of_ten": 1.9, "in_ωB97M-V": {"set_by": "the products' parting", "ΔH_kJ_per_mol": 338, "log10_of_the_prefactor_of_exp(−ΔH/RT)_per_s": 19.5}}, "400 °C": {"log10_of_the_rate_per_s": {"ωB97M-V": -6.7, "PBE0-D3(BJ)": -7.4, "r²SCAN-D4": -7.4, "ωB97M(2)": -8.4, "CCSD(T)": -7.9}, "spread_across_methods_in_powers_of_ten": 1.7, "in_ωB97M-V": {"set_by": "the products' parting", "ΔH_kJ_per_mol": 337, "log10_of_the_prefactor_of_exp(−ΔH/RT)_per_s": 19.4}}}, "species": [{"species": "ReO3(NEt2)", "name": "(diethylamido)trioxorhenium", "formula": "C4H10NO3Re", "spin": "singlet", "starts_relaxed": {"by the learned potential": 32, "by DFT, until clearly higher": 3}, "in_PBE0-D3(BJ)": {"bonds_to_the_centre": [{"ligand": "O", "count": 3, "distances_Å": {"Re–O": 1.7}, "bond_order": 1.54, "relaxed_force_constant_N_per_m": 862, "ligand's_intrinsic_charge_e": -0.63}, {"ligand": "NEt2", "count": 1, "distances_Å": {"Re–N": 1.889}, "bond_order": 0.94, "relaxed_force_constant_N_per_m": 470, "ligand's_intrinsic_charge_e": -0.13}], "angles_degrees": {"N–Re–O": [107, 109], "O–Re–O": [109, 111, 113]}, "centre's_charge_e": {"intrinsic": 2.01, "Bader": 2.85}, "dipole_moment_D": 5.53, "highest_filled_level_eV": -7.7, "orbital_gap_eV": 5.23, "zero_point_energy_kJ_per_mol": 392.0, "entropy_at_298_K_J_per_mol_K": 445, "strongest_harmonic_infrared_bands_[cm⁻¹,km/mol]": [[935, 46], [1005, 354], [1035, 143], [1188, 51], [3137, 66]], "atoms_Å": "Re 0.000 0.000 0.000; O -1.350 1.007 -0.227; O 1.216 0.877 0.804; O 0.583 -0.655 -1.450; C -2.814 -1.346 2.083; C -1.327 -1.140 2.293; N -0.554 -1.442 1.087; C -0.170 -2.837 0.894; C 1.073 -3.221 1.675; H -3.035 -2.376 1.797; H -3.358 -1.127 3.003; H -3.182 -0.683 1.299; H -0.948 -1.769 3.104; H -1.132 -0.108 2.597; H -0.013 -3.008 -0.172; H -1.020 -3.458 1.195; H 0.945 -3.047 2.745; H 1.293 -4.280 1.531; H 1.934 -2.642 1.338"}}, {"species": "ReO3", "name": "rhenium trioxide", "formula": "O3Re", "spin": "doublet", "⟨S²⟩_in_ωB97M-V": 0.754, "starts_relaxed": {"by the learned potential": 16, "by DFT, until clearly higher": 5}, "in_PBE0-D3(BJ)": {"bonds_to_the_centre": [{"ligand": "O", "count": 3, "distances_Å": {"Re–O": 1.691}, "bond_order": 1.67, "relaxed_force_constant_N_per_m": 907, "ligand's_intrinsic_charge_e": -0.6}], "angles_degrees": {"O–Re–O": [115]}, "centre's_charge_e": {"intrinsic": 1.79, "Bader": 2.48}, "centre's_intrinsic_spin_population": 0.97, "dipole_moment_D": 1.92, "highest_filled_level_eV": -8.9, "orbital_gap_eV": 3.92, "zero_point_energy_kJ_per_mol": 23.7, "entropy_at_298_K_J_per_mol_K": 299, "strongest_harmonic_infrared_bands_[cm⁻¹,km/mol]": [[189, 18], [332, 2], [1021, 354], [1072, 7]], "atoms_Å": "Re 0.000 0.000 0.000; O 0.429 0.712 -1.473; O 1.288 -0.631 0.896; O -1.385 -0.969 -0.046"}}, {"species": "NEt2", "name": "diethylaminyl radical", "formula": "C4H10N", "smiles": "CC[N]CC", "spin": "doublet", "⟨S²⟩_in_ωB97M-V": 0.754}], "run_times": ["search over shapes, conformers and spins, with the learned potential OrbMol-v2, 3 runs (4 to 19 atoms): 19 to 145 s each on 4 vCPUs (AMD EPYC).", "PBE0-D3(BJ) relaxations and vibrations, in the DFT code (19 atoms): 875 s on 8 vCPUs (AMD EPYC).", "single points in four functionals, with PBE0's charges and bond orders, in the DFT code (19 atoms): 225 s on 8 vCPUs (AMD EPYC).", "PBE0-D3(BJ) relaxations and vibrations, in the DFT code, 2 runs (4 to 15 atoms): 48 to 353 s each on 4 vCPUs (AMD EPYC).", "single points in four functionals, with PBE0's charges and bond orders, in the DFT code, 2 runs (4 to 15 atoms): 35 to 64 s each on 4 vCPUs (AMD EPYC).", "PBE0 single points without and with spin–orbit coupling, in the DFT code (19 atoms): 20 s on 8 vCPUs (AMD EPYC).", "CCSD(T) in a triple-zeta basis, and MP2 in a quadruple-zeta one, in the DFT code (19 atoms): 512 s on 32 vCPUs (AMD EPYC).", "PBE0 single points without and with spin–orbit coupling, in the DFT code, 2 runs (4 to 15 atoms): 11 to 57 s each on 4 vCPUs (AMD EPYC).", "CCSD(T) in a triple-zeta basis, and MP2 in a quadruple-zeta one, in the DFT code (4 atoms): 109 s on 8 vCPUs (AMD EPYC).", "CCSD(T) in a triple-zeta basis, and MP2 in a quadruple-zeta one, in the DFT code (15 atoms): 129 s on 16 vCPUs (AMD EPYC).", "PBE0-D3(BJ) single points of the two unrelaxed fragments, in the DFT code (4 atoms): 10 s on 8 vCPUs (AMD EPYC)."]}